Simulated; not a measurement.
{"formula": "CaFeTi(PO4)3", "space_group": "R3c", "property": "electric field gradients and quadrupole couplings", "method": {"name": "r²SCAN+U (U = 2.5 eV on Fe and 1.4 eV on Ti)", "program": "dft", "known_error": "In our tests on 74 crystals, none a known magnet or with a U, 83 quadrupole couplings lay typically 10% from the measured ones, but small ones can be far off, and in four salts with nearly degenerate d orbitals Fe's Mössbauer splittings were mostly 1.6 to 3 times too large."}, "notes": ["The gradients are for atoms at rest. Vzz is the tensor's principal value of largest size. A coupling is the size of eQVzz/h, for the isotope's tabulated quadrupole moment Q (Stone, IAEA, INDC(NDS)-0833, 2021). A site's number counts its element's sites in the structure's order.", "The gradients are those of the magnetic state, whose order, uneven filling of the orbitals or slight distortion can give a site a gradient or an asymmetry that the structure's symmetry forbids. Where it makes a site's atoms differ, the largest is given. An NQR line leaves out the hyperfine field of that order, which would split it.", "The remaining notes are on the crystal's structure and ground state.", "In our tests on oxides, the gap in r²SCAN with a U missed measured ones by 0.5 eV on average, and was about as often too wide as too narrow.", "r²SCAN+U can choose the wrong magnetic order, or give one to a crystal that really has none."], "caution": "Some of these results are doubtful; see the notes after them.", "values": {"sites": {"Ca": {"Vzz_1e21_V_per_m2": -5.21, "asymmetry": 0.0, "isotope": "43Ca", "quadrupole_coupling_size_MHz": 5.14, "highest_NQR_line_MHz": 1.1}, "Fe": {"Vzz_1e21_V_per_m2": 1.28, "asymmetry": 0.0}, "Ti": {"Vzz_1e21_V_per_m2": -0.146, "asymmetry": 0.0, "Vzz_axis": "along c", "isotope": "49Ti", "quadrupole_coupling_size_MHz": 0.871, "highest_NQR_line_MHz": 0.187}, "P": {"Vzz_1e21_V_per_m2": 1.78, "asymmetry": 0.83}, "O1": {"Vzz_1e21_V_per_m2": 9.81, "asymmetry": 0.2, "isotope": "17O", "quadrupole_coupling_size_MHz": 6.07, "highest_NQR_line_MHz": 1.81}, "O2": {"Vzz_1e21_V_per_m2": 9.39, "asymmetry": 0.44, "isotope": "17O", "quadrupole_coupling_size_MHz": 5.81, "highest_NQR_line_MHz": 1.68}, "O3": {"Vzz_1e21_V_per_m2": 9.76, "asymmetry": 0.11, "isotope": "17O", "quadrupole_coupling_size_MHz": 6.04, "highest_NQR_line_MHz": 1.81}, "O4": {"Vzz_1e21_V_per_m2": 9.44, "asymmetry": 0.43, "isotope": "17O", "quadrupole_coupling_size_MHz": 5.85, "highest_NQR_line_MHz": 1.7}}}, "structure": {"cell": {"a": 8.578, "c": 21.729}, "sites": [["Ca", "6a", 0, 0, 0], ["Fe", "6a", 0, 0, 0.145], ["Ti", "6a", 0, 0, 0.3508], ["P", "18b", 0.043, 0.375, 0.4137], ["O", "18b", 0.0099, 0.1995, 0.6891], ["O", "18b", 0.0288, 0.1879, 0.4143], ["O", "18b", 0.1524, 0.4721, 0.4722], ["O", "18b", 0.1631, 0.4791, 0.7487]], "relaxed_in": "r²SCAN+U (U = 2.5 eV on Fe and 1.4 eV on Ti)", "starting_structure": "a calculated one from the Materials Project"}, "ground_state": {"method": "r²SCAN+U", "program": "dft", "energy_above_hull_meV_per_atom": 0, "magnetic_order": "antiferromagnetic"}, "notes_on_the_results": {"notes": ["Where the asymmetry is near 1, Vzz's sign and axis say little."]}, "run_times": {"this_property": ["r²SCAN+U single point with electric field gradients (36 atoms, 108 k-points, spin-polarised): 63 s on 16 vCPUs (AMD EPYC)."]}}